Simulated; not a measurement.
{"formula": "Bi2GeS4", "space_group": "R-3m", "property": "refractive index and optical absorption", "method": {"name": "r²SCAN with spin–orbit coupling, by independent particles, with the shift that would give HSE06's gap without the coupling, and without excitons, local fields or phonons", "program": "dft", "known_error": "In our tests it missed 15 measured gaps of compounds of Tl, Pb or Bi by 0.4 eV on average, mostly too low, and eight refractive indices were 4% too high."}, "notes": ["Each transition is smeared by 0.1 eV, which limits how well an onset is placed.", "Local fields would lower the index and the absorption most for light polarised perpendicular to its layers. In our tests on four layered semiconductors, that index less the one within the layers was 0.2 to 0.6 too high, so a large birefringence may be half the real one, and a small one many times too small or of the wrong sign.", "The remaining notes are on the crystal's structure and ground state.", "The ground state's two gaps alone don't show whether spin–orbit coupling has inverted the bands.", "Without spin–orbit coupling, the gap in r²SCAN+rVV10 of a compound of Pb, Bi or Po can be far wider than the real one, as it is in PbTe and Bi₂Te₃.", "With spin–orbit coupling a gap in r²SCAN+rVV10 is usually too narrow, unless the bands are inverted, so it needn't be nearer the real one than the gap without."], "caution": "The crystal's structure or ground state is in some doubt; see the notes after the results.", "structure": {"cell": {"a": 3.959, "c": 37.549}, "sites": [["Bi", "6c", 0, 0, 0.4238], ["Ge", "3a", 0, 0, 0], ["S", "6c", 0, 0, 0.1294], ["S", "6c", 0, 0, 0.2936]], "relaxed_in": "r²SCAN+rVV10", "starting_structure": "a calculated one, made by putting other elements into a structure from the Materials Project or the Crystallography Open Database and relaxing it with the learned potential PET-OMat"}, "values": {"refractive_index_at_long_wavelengths": 4.2, "electronic_permittivity": 17.6, "refractive_index_at_589_nm": 4.61, "refractive_index_at_589_nm_by_polarisation": {"across c": 4.68, "along c": 4.54}, "birefringence_at_long_wavelengths": 0.328, "birefringence_at_589_nm": 0.136, "abbe_number": null, "onset_of_direct_absorption_at_1_per_μm_eV": 0.9, "onset_above_band_gap_eV": 0.14, "onset_of_direct_absorption_at_10_per_μm_eV": 1.47, "direct_absorption_at_589_nm_per_μm": 37, "efficiency_of_an_ideal_solar_cell_0.5_μm_thick_by_direct_absorption_percent": 22.5}, "ground_state": {"method": "r²SCAN+rVV10", "program": "dft", "energy_above_hull_meV_per_atom": 68, "magnetic_order": "none"}, "notes_on_the_results": {"notes": ["Every transition is moved up by 0.24 eV, which without the coupling would make the least direct gap 1.23 eV, as in HSE06. The coupling narrows r²SCAN's least direct gap by 0.44 eV, to 0.55 eV, which the shift makes 0.79 eV. It narrows r²SCAN's band gap by 0.46 eV, and the same change turns the 1.22 eV in HSE06 into 0.76 eV.", "Some polarisation reaches 1 per μm at 0.89 eV, and at 1.10 eV all of them do, a spread of 0.22 eV. By axis, it is first reached at 0.89 eV across c and 1.10 eV along c.", "Up to 8 eV, the mean ε₂, smoothed, has peaks of 19 at 2.4 eV and 27 at 3.2 eV.", "Light of 589 nm lies above the direct gap, so the index there is the real part of a complex one, which we haven't tested and which can change fast with the wavelength. The mean index doesn't rise from 656 nm to 486, where it is 5.10 and 4.13, so it has no Abbe number.", "Sunlight (AM1.5G) offers 56.8 mA/cm² above the band gap of 0.76 eV, of which a film 500 nm thick on a mirror, with no reflection at its front, absorbs 50.9. With only the radiative loss of a perfect absorber with that gap, a film's efficiency would be 22.5%.", "Without the coupling, by the same functional and shift, absorption would reach 1 per μm at 1.62 eV, which is 0.40 eV above its band gap of 1.22 eV; at 589 nm the absorption would be 18 per μm and the index 5.11; a film's efficiency would be 23.6%.", "The remaining notes are on the crystal's structure and ground state.", "Another structure of this formula, one built by analogy with a form of PbBi₂S₄, in space group Pnma, lies 9 meV per atom below the crystal."]}, "run_times": {"this_property": ["r²SCAN single point, 2 runs (7 atoms): 4 s (64 k-points) and 9 s (256 k-points) on 4 vCPUs (Intel Xeon).", "r²SCAN single point with band energies, 3 runs (7 atoms, 64 k-points): from 3 s (bands at 14 k-points) to 6 s (bands at 49 k-points) on 4 vCPUs (AMD EPYC), summing to 14 s.", "HSE06 single point with band energies (7 atoms, 100 k-points, bands at 3 k-points): 34 s on 16 vCPUs (AMD EPYC).", "r²SCAN+SOC single point with band energies (7 atoms, 64 k-points, with a search for the band edges): 27 s on 16 vCPUs (AMD EPYC).", "r²SCAN+SOC ground state and band symmetries (7 atoms, 6×6×6 k-mesh): 13 s on 16 vCPUs (AMD EPYC).", "r²SCAN+SOC single point with independent-particle optics (7 atoms, 432 k-points, 3,456-point k-mesh for the optics, 64 empty bands): 13 min on 16 vCPUs (AMD EPYC).", "r²SCAN single point with independent-particle optics (7 atoms, 432 k-points, 3,456-point k-mesh for the optics, 32 empty bands): 59 s on 16 vCPUs (Intel Xeon).", "r²SCAN single point with independent-particle optics (7 atoms, 98 k-points, 32 empty bands): 3.0 min on 4 vCPUs (Intel Xeon).", "Together these used 4.3 vCPU-hours."]}}